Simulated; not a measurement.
{"material": "amorphous P₀.₆Mg₀.₄O₁.₆₃N₀.₁₈ on 4H-SiC", "family": "amorphous insulators on GaN and silicon carbide", "design": {"channel": "4H-SiC", "host": "P", "guest": "Mg", "share": 0.4, "nitrogen": 0.1}, "what": "one periodic stack of amorphous P₀.₆Mg₀.₄O₁.₆₃N₀.₁₈ and 4H-SiC(0001), with two interfaces", "formula": "Mg16C120H24N8O76P24Si120", "method": "Quenched from the melt with the learned potential PET-MAD, and partly relaxed in r²SCAN with the channel's inner planes held. The barriers use this stack's line-up, HSE06 edges for the channel, and dielectric-dependent PBE0 edges for the vibrating glass. The channel is two mirrored halves, whose backs are capped with hydrogen and face each other across a gap.", "check_against_measurements": {"summary": "Barriers for holes were compared with 18 photoemission values from three groups, mostly of simple oxides on GaN. A change of insulator within one group's values was 0.63 eV off, against 1.03 eV for predicting no change, but among the metal oxides alone it was hardly better than predicting no change. Barriers for electrons failed the same check (1.6 eV off, no better than no change), and oxynitrides, the interface's own dipole and the other properties are unchecked.", "properties": {"barrier for holes": {"bar": "missed, with an error in a change of 0.63 eV, where 0.5 was allowed and predicting no change gives 1.03", "least_change_taken_as_resolved": "0.65 eV"}}, "failed": {"barrier for electrons": "an error in a change of 1.63 eV, against a bar of 0.50 and 1.60 for predicting no change"}}, "known_limit": "Against 12 measured cases on GaN and SiC, ten of this method's conduction edges were within about 0.8 eV, as often high as low. MgO's was about 3 eV too low, and that of an oxide of Al and Ti 1.5 eV too high. So a change in the barrier for electrons between insulators was no better than predicting none.", "caveats": ["By our own rule, a cell is partly crystallised if its cations' strongest Bragg peak is over half a perfect crystal's. Glassy ones have 0.15 to 0.4 of it, and some lie between.", "The hybrid's gaps of these glasses can miss those of real films by about 2 eV either way. Silica's is 9.9 eV against a measured 8.9 (Afanas'ev and Stesmans, 2000), and MgO's barriers on GaN are 2.3 eV for holes and 0.1 for electrons, against a measured 1.2 and 2.8 (Supardan and colleagues, 2019)."], "quench_ps": 13.8, "partly_crystallised": false, "strongest_bragg_peak_of_the_cations": 0.194, "barriers_ev": {"electrons": 3.555, "holes": 2.04}, "r2scan_gap_at_one_k_point_ev": 0.842, "largest_force_left_ev_angstrom": 0.293, "structure_from_learned_potential": {"lattice_angstrom": [[9.228, 5.328, 0.0], [-9.228, 5.328, 0.0], [0.0, 0.0, 47.147]], "sites_fractional": [["Si", 0.9991, 0.5016, 0.5799], ["Si", 0.1683, 0.8358, 0.5813], ["Si", 0.006, 0.9997, 0.5838], ["Si", 0.1699, 0.3342, 0.5784], ["Si", 0.3304, 0.6633, 0.5816], ["Si", 0.3327, 0.1709, 0.5781], ["Si", 0.499, 0.4998, 0.5784], ["Si", 0.6598, 0.8274, 0.5839], ["Si", 0.495, 0.0012, 0.5814], ["Si", 0.6721, 0.337, 0.5802], ["Si", 0.8346, 0.6717, 0.5828], ["Si", 0.8356, 0.1676, 0.5855], ["C", 0.1656, 0.668, 0.5682], ["C", 0.3321, 0.0025, 0.5676], ["C", 0.1653, 0.1664, 0.5664], ["C", 0.3342, 0.5006, 0.5661], ["C", 0.498, 0.8355, 0.5689], ["C", 0.5042, 0.3348, 0.5669], ["C", 0.6661, 0.6669, 0.5681], ["C", 0.8329, 0.9993, 0.5719], ["C", 0.6681, 0.1659, 0.5698], ["C", 0.8341, 0.5038, 0.5674], ["C", 0.0019, 0.8334, 0.5684], ["C", 0.9994, 0.3323, 0.5689], ["Si", 0.1661, 0.667, 0.5279], ["Si", 0.3327, 0.9999, 0.5274], ["Si", 0.1656, 0.1658, 0.5271], ["Si", 0.3337, 0.5006, 0.5269], ["Si", 0.5001, 0.834, 0.5285], ["Si", 0.5013, 0.3339, 0.527], ["Si", 0.6668, 0.6672, 0.528], ["Si", 0.833, 0.0002, 0.5296], ["Si", 0.6673, 0.1658, 0.5284], ["Si", 0.8335, 0.5014, 0.5276], ["Si", 0.0002, 0.8332, 0.5283], ["Si", 0.9991, 0.3322, 0.528], ["C", 0.1667, 0.5, 0.5146], ["C", 0.3333, 0.8333, 0.5146], ["C", 0.1667, 1.0, 0.5146], ["C", 0.3333, 0.3333, 0.5146], ["C", 0.5, 0.6667, 0.5146], ["C", 0.5, 0.1667, 0.5146], ["C", 0.6667, 0.5, 0.5146], ["C", 0.8333, 0.8333, 0.5146], ["C", 0.6667, 1.0, 0.5146], ["C", 0.8333, 0.3333, 0.5146], ["C", 0.0, 0.6667, 0.5146], ["C", 0.0, 0.1667, 0.5146], ["Si", 0.1667, 0.5, 0.4744], ["Si", 0.3333, 0.8333, 0.4744], ["Si", 0.1667, 1.0, 0.4744], ["Si", 0.3333, 0.3333, 0.4744], ["Si", 0.5, 0.6667, 0.4744], ["Si", 0.5, 0.1667, 0.4744], ["Si", 0.6667, 0.5, 0.4744], ["Si", 0.8333, 0.8333, 0.4744], ["Si", 0.6667, 1.0, 0.4744], ["Si", 0.8333, 0.3333, 0.4744], ["Si", 0.0, 0.6667, 0.4744], ["Si", 0.0, 0.1667, 0.4744], ["C", 0.1667, 0.6667, 0.4611], ["C", 0.3333, 0.0, 0.4611], ["C", 0.1667, 0.1667, 0.4611], ["C", 0.3333, 0.5, 0.4611], ["C", 0.5, 0.8333, 0.4611], ["C", 0.5, 0.3333, 0.4611], ["C", 0.6667, 0.6667, 0.4611], ["C", 0.8333, 0.0, 0.4611], ["C", 0.6667, 0.1667, 0.4611], ["C", 0.8333, 0.5, 0.4611], ["C", 0.0, 0.8333, 0.4611], ["C", 0.0, 0.3333, 0.4611], ["Si", 0.1667, 0.6667, 0.421], ["Si", 0.3333, 0.0, 0.421], ["Si", 0.1667, 0.1667, 0.421], ["Si", 0.3333, 0.5, 0.421], ["Si", 0.5, 0.8333, 0.421], ["Si", 0.5, 0.3333, 0.421], ["Si", 0.6667, 0.6667, 0.421], ["Si", 0.8333, 0.0, 0.421], ["Si", 0.6667, 0.1667, 0.421], ["Si", 0.8333, 0.5, 0.421], ["Si", 0.0, 0.8333, 0.421], ["Si", 0.0, 0.3333, 0.421], ["C", 1.0, 0.5, 0.4078], ["C", 0.1667, 0.8333, 0.4078], ["C", 0.0, 0.0, 0.4078], ["C", 0.1667, 0.3333, 0.4078], ["C", 0.3333, 0.6667, 0.4078], ["C", 0.3333, 0.1667, 0.4078], ["C", 0.5, 0.5, 0.4078], ["C", 0.6667, 0.8333, 0.4078], ["C", 0.5, 1.0, 0.4078], ["C", 0.6667, 0.3333, 0.4078], ["C", 0.8333, 0.6667, 0.4078], ["C", 0.8333, 0.1667, 0.4078], ["Si", 1.0, 0.5, 0.3676], ["Si", 0.1667, 0.8333, 0.3676], ["Si", 0.0, 0.0, 0.3676], ["Si", 0.1667, 0.3333, 0.3676], ["Si", 0.3333, 0.6667, 0.3676], ["Si", 0.3333, 0.1667, 0.3676], ["Si", 0.5, 0.5, 0.3676], ["Si", 0.6667, 0.8333, 0.3676], ["Si", 0.5, 1.0, 0.3676], ["Si", 0.6667, 0.3333, 0.3676], ["Si", 0.8333, 0.6667, 0.3676], ["Si", 0.8333, 0.1667, 0.3676], ["C", 0.1667, 0.6667, 0.3543], ["C", 0.3333, 0.0, 0.3543], ["C", 0.1667, 0.1667, 0.3543], ["C", 0.3333, 0.5, 0.3543], ["C", 0.5, 0.8333, 0.3543], ["C", 0.5, 0.3333, 0.3543], ["C", 0.6667, 0.6667, 0.3543], ["C", 0.8333, 0.0, 0.3543], ["C", 0.6667, 0.1667, 0.3543], ["C", 0.8333, 0.5, 0.3543], ["C", 0.0, 0.8333, 0.3543], ["C", 0.0, 0.3333, 0.3543], ["H", 0.1667, 0.6667, 0.3316], ["H", 0.3333, 0.0, 0.3316], ["H", 0.1667, 0.1667, 0.3316], ["H", 0.3333, 0.5, 0.3316], ["H", 0.5, 0.8333, 0.3316], ["H", 0.5, 0.3333, 0.3316], ["H", 0.6667, 0.6667, 0.3316], ["H", 0.8333, 0.0, 0.3316], ["H", 0.6667, 0.1667, 0.3316], ["H", 0.8333, 0.5, 0.3316], ["H", 0.0, 0.8333, 0.3316], ["H", 0.0, 0.3333, 0.3316], ["Si", 0.9973, 0.5034, 0.9999], ["Si", 0.1653, 0.8372, 0.0006], ["Si", 0.0034, 0.008, 0.9997], ["Si", 0.1667, 0.333, 0.0011], ["Si", 0.3353, 0.6695, 0.0073], ["Si", 0.3308, 0.171, 0.0005], ["Si", 0.5083, 0.5035, 0.0], ["Si", 0.6703, 0.8336, 0.9975], ["Si", 0.501, 0.0045, 0.9977], ["Si", 0.6656, 0.3317, 0.9992], ["Si", 0.8357, 0.6701, 0.0027], ["Si", 0.8296, 0.1648, 0.9993], ["C", 0.1663, 0.6689, 0.013], ["C", 0.3323, 0.0021, 0.012], ["C", 0.1673, 0.17, 0.0151], ["C", 0.3357, 0.5017, 0.0127], ["C", 0.5029, 0.8362, 0.012], ["C", 0.5001, 0.3337, 0.0133], ["C", 0.6697, 0.6709, 0.0138], ["C", 0.8328, 0.9996, 0.0129], ["C", 0.6657, 0.1672, 0.0136], ["C", 0.8327, 0.5005, 0.0137], ["C", 0.0021, 0.8386, 0.014], ["C", 0.0001, 0.3372, 0.0118], ["Si", 0.1659, 0.667, 0.0542], ["Si", 0.3333, 0.0011, 0.0529], ["Si", 0.1664, 0.1667, 0.0541], ["Si", 0.3339, 0.4995, 0.054], ["Si", 0.5019, 0.8351, 0.0535], ["Si", 0.5002, 0.333, 0.0533], ["Si", 0.6677, 0.6679, 0.0536], ["Si", 0.833, 0.9994, 0.0529], ["Si", 0.6662, 0.1667, 0.0531], ["Si", 0.8326, 0.499, 0.0537], ["Si", 0.0005, 0.8352, 0.0538], ["Si", 0.9991, 0.3335, 0.053], ["C", 0.1667, 0.5, 0.0666], ["C", 0.3333, 0.8333, 0.0666], ["C", 0.1667, 1.0, 0.0666], ["C", 0.3333, 0.3333, 0.0666], ["C", 0.5, 0.6667, 0.0666], ["C", 0.5, 0.1667, 0.0666], ["C", 0.6667, 0.5, 0.0666], ["C", 0.8333, 0.8333, 0.0666], ["C", 0.6667, 1.0, 0.0666], ["C", 0.8333, 0.3333, 0.0666], ["C", 0.0, 0.6667, 0.0666], ["C", 0.0, 0.1667, 0.0666], ["Si", 0.1667, 0.5, 0.1068], ["Si", 0.3333, 0.8333, 0.1068], ["Si", 0.1667, 1.0, 0.1068], ["Si", 0.3333, 0.3333, 0.1068], ["Si", 0.5, 0.6667, 0.1068], ["Si", 0.5, 0.1667, 0.1068], ["Si", 0.6667, 0.5, 0.1068], ["Si", 0.8333, 0.8333, 0.1068], ["Si", 0.6667, 1.0, 0.1068], ["Si", 0.8333, 0.3333, 0.1068], ["Si", 0.0, 0.6667, 0.1068], ["Si", 0.0, 0.1667, 0.1068], ["C", 0.1667, 0.6667, 0.1202], ["C", 0.3333, 0.0, 0.1202], ["C", 0.1667, 0.1667, 0.1202], ["C", 0.3333, 0.5, 0.1202], ["C", 0.5, 0.8333, 0.1202], ["C", 0.5, 0.3333, 0.1202], ["C", 0.6667, 0.6667, 0.1202], ["C", 0.8333, 0.0, 0.1202], ["C", 0.6667, 0.1667, 0.1202], ["C", 0.8333, 0.5, 0.1202], ["C", 0.0, 0.8333, 0.1202], ["C", 0.0, 0.3333, 0.1202], ["Si", 0.1667, 0.6667, 0.1602], ["Si", 0.3333, 0.0, 0.1602], ["Si", 0.1667, 0.1667, 0.1602], ["Si", 0.3333, 0.5, 0.1602], ["Si", 0.5, 0.8333, 0.1602], ["Si", 0.5, 0.3333, 0.1602], ["Si", 0.6667, 0.6667, 0.1602], ["Si", 0.8333, 0.0, 0.1602], ["Si", 0.6667, 0.1667, 0.1602], ["Si", 0.8333, 0.5, 0.1602], ["Si", 0.0, 0.8333, 0.1602], ["Si", 0.0, 0.3333, 0.1602], ["C", 1.0, 0.5, 0.1734], ["C", 0.1667, 0.8333, 0.1734], ["C", 0.0, 0.0, 0.1734], ["C", 0.1667, 0.3333, 0.1734], ["C", 0.3333, 0.6667, 0.1734], ["C", 0.3333, 0.1667, 0.1734], ["C", 0.5, 0.5, 0.1734], ["C", 0.6667, 0.8333, 0.1734], ["C", 0.5, 1.0, 0.1734], ["C", 0.6667, 0.3333, 0.1734], ["C", 0.8333, 0.6667, 0.1734], ["C", 0.8333, 0.1667, 0.1734], ["Si", 1.0, 0.5, 0.2136], ["Si", 0.1667, 0.8333, 0.2136], ["Si", 0.0, 0.0, 0.2136], ["Si", 0.1667, 0.3333, 0.2136], ["Si", 0.3333, 0.6667, 0.2136], ["Si", 0.3333, 0.1667, 0.2136], ["Si", 0.5, 0.5, 0.2136], ["Si", 0.6667, 0.8333, 0.2136], ["Si", 0.5, 1.0, 0.2136], ["Si", 0.6667, 0.3333, 0.2136], ["Si", 0.8333, 0.6667, 0.2136], ["Si", 0.8333, 0.1667, 0.2136], ["C", 0.1667, 0.6667, 0.227], ["C", 0.3333, 0.0, 0.227], ["C", 0.1667, 0.1667, 0.227], ["C", 0.3333, 0.5, 0.227], ["C", 0.5, 0.8333, 0.227], ["C", 0.5, 0.3333, 0.227], ["C", 0.6667, 0.6667, 0.227], ["C", 0.8333, 0.0, 0.227], ["C", 0.6667, 0.1667, 0.227], ["C", 0.8333, 0.5, 0.227], ["C", 0.0, 0.8333, 0.227], ["C", 0.0, 0.3333, 0.227], ["H", 0.1667, 0.6667, 0.2497], ["H", 0.3333, 0.0, 0.2497], ["H", 0.1667, 0.1667, 0.2497], ["H", 0.3333, 0.5, 0.2497], ["H", 0.5, 0.8333, 0.2497], ["H", 0.5, 0.3333, 0.2497], ["H", 0.6667, 0.6667, 0.2497], ["H", 0.8333, 0.0, 0.2497], ["H", 0.6667, 0.1667, 0.2497], ["H", 0.8333, 0.5, 0.2497], ["H", 0.0, 0.8333, 0.2497], ["H", 0.0, 0.3333, 0.2497], ["P", 0.1778, 0.318, 0.7513], ["P", 0.6831, 0.7778, 0.8386], ["O", 0.0988, 0.2201, 0.7265], ["N", 0.2381, 0.1241, 0.8021], ["Mg", 0.8591, 0.313, 0.6945], ["Mg", 0.9863, 0.9257, 0.729], ["O", 0.1682, 0.4598, 0.7505], ["O", 0.5008, 0.0061, 0.9643], ["O", 0.6317, 0.7929, 0.6174], ["O", 0.352, 0.8312, 0.6567], ["P", 0.1654, 0.1761, 0.952], ["N", 0.8402, 0.2042, 0.6237], ["O", 0.8619, 0.6759, 0.9677], ["O", 0.0016, 0.2453, 0.6706], ["O", 0.9748, 0.4847, 0.6148], ["O", 0.4484, 0.6883, 0.9051], ["O", 0.1948, 0.8513, 0.6171], ["O", 0.8554, 0.6429, 0.8752], ["O", 0.1773, 0.3204, 0.9665], ["P", 0.8555, 0.1283, 0.6574], ["O", 0.3244, 0.1791, 0.7001], ["O", 0.3289, 0.8606, 0.8532], ["O", 0.2836, 0.9265, 0.7052], ["O", 0.3246, 0.3257, 0.6567], ["Mg", 0.969, 0.624, 0.8051], ["O", 0.9139, 0.3698, 0.7321], ["O", 0.8397, 0.9819, 0.654], ["P", 0.7426, 0.6288, 0.7042], ["P", 0.722, 0.5424, 0.8522], ["P", 0.5886, 0.2318, 0.8773], ["P", 0.0365, 0.4981, 0.747], ["O", 0.6419, 0.4012, 0.8706], ["O", 0.5805, 0.2387, 0.91], ["P", 0.388, 0.8661, 0.7885], ["O", 0.5197, 0.9737, 0.804], ["Mg", 0.6586, 0.1595, 0.9432], ["O", 0.4548, 0.1443, 0.8596], ["Mg", 0.3041, 0.7782, 0.7235], ["O", 0.6658, 0.3297, 0.9649], ["N", 0.9719, 0.6824, 0.9201], ["O", 0.7366, 0.1265, 0.6754], ["N", 0.8705, 0.8724, 0.9039], ["O", 0.7015, 0.6096, 0.919], ["P", 0.8254, 0.1864, 0.8872], ["P", 0.2508, 0.0256, 0.689], ["O", 0.3349, 0.3036, 0.8745], ["N", 0.1715, 0.1957, 0.9193], ["O", 0.9544, 0.0213, 0.806], ["O", 0.2263, 0.4389, 0.8972], ["Mg", 0.1947, 0.276, 0.6891], ["O", 0.1363, 0.8087, 0.9652], ["O", 0.8463, 0.9037, 0.7595], ["O", 0.6986, 0.3454, 0.6156], ["O", 0.4085, 0.7068, 0.7035], ["O", 0.3418, 0.2023, 0.6129], ["Mg", 0.2701, 0.1537, 0.8475], ["Mg", 0.9453, 0.8769, 0.6493], ["O", 0.6236, 0.6782, 0.7123], ["Mg", 0.549, 0.6465, 0.9353], ["O", 0.1494, 0.9993, 0.7536], ["O", 0.9051, 0.1027, 0.8742], ["O", 0.3088, 0.18, 0.9653], ["Mg", 0.4627, 0.7489, 0.642], ["P", 0.8679, 0.8728, 0.7891], ["O", 0.8451, 0.4051, 0.6601], ["O", 0.7128, 0.8032, 0.8055], ["O", 0.4026, 0.8154, 0.7602], ["Mg", 0.458, 0.3261, 0.729], ["O", 0.3007, 0.7182, 0.8086], ["P", 0.331, 0.3308, 0.626], ["O", 0.3087, 0.0367, 0.6558], ["Mg", 0.0046, 0.5582, 0.8837], ["Mg", 0.8342, 0.0001, 0.942], ["O", 0.8304, 0.6823, 0.6168], ["P", 0.8394, 0.36, 0.6303], ["P", 0.1121, 0.1632, 0.8048], ["O", 0.932, 0.7794, 0.7958], ["O", 0.1948, 0.6501, 0.9006], ["P", 0.3023, 0.6068, 0.8917], ["O", 0.3176, 0.6452, 0.6146], ["O", 0.1065, 0.6337, 0.7295], ["O", 0.5281, 0.5134, 0.9668], ["O", 0.1348, 0.2419, 0.8319], ["O", 0.9989, 0.5186, 0.7768], ["O", 0.784, 0.6758, 0.6728], ["N", 0.0236, 0.0354, 0.9637], ["P", 0.9944, 0.6776, 0.9528], ["O", 0.3297, 0.3533, 0.7566], ["O", 0.4669, 0.0075, 0.6171], ["P", 0.2554, 0.7124, 0.8408], ["O", 0.1989, 0.3348, 0.6133], ["O", 0.0899, 0.6319, 0.8421], ["O", 0.6723, 0.8268, 0.963], ["O", 0.3775, 0.4552, 0.7054], ["O", 0.3089, 0.6158, 0.8572], ["O", 0.0356, 0.0023, 0.6165], ["P", 0.2934, 0.3343, 0.9024], ["P", 0.4705, 0.6124, 0.6968], ["N", 0.6927, 0.1685, 0.8674], ["O", 0.8212, 0.1563, 0.9656], ["O", 0.9994, 0.5405, 0.9643], ["O", 0.872, 0.7195, 0.7223], ["O", 0.7973, 0.5144, 0.8287], ["O", 0.0843, 0.2399, 0.7789], ["O", 0.6604, 0.4664, 0.7102], ["O", 0.4253, 0.4269, 0.9205], ["O", 0.2713, 0.9166, 0.7879], ["O", 0.8445, 0.8713, 0.8502], ["Mg", 0.572, 0.395, 0.9374], ["O", 0.0891, 0.0141, 0.8687], ["P", 0.276, 0.0614, 0.7736], ["P", 0.8481, 0.7106, 0.9061], ["P", 0.9377, 0.9709, 0.8755], ["O", 0.4207, 0.1568, 0.7602], ["O", 0.5963, 0.8426, 0.8486], ["O", 0.4762, 0.4714, 0.6146], ["P", 0.3299, 0.9267, 0.6372], ["Mg", 0.5353, 0.9926, 0.8447], ["O", 0.0869, 0.9733, 0.6853], ["Mg", 0.657, 0.6353, 0.6394], ["N", 0.628, 0.6151, 0.8478], ["O", 0.9294, 0.3462, 0.8909], ["O", 0.5055, 0.6256, 0.6648], ["O", 0.7634, 0.1002, 0.9146]]}, "structure_after_r2scan": {"lattice_angstrom": [[9.228, 5.328, 0.0], [-9.228, 5.328, 0.0], [0.0, 0.0, 47.147]], "sites_fractional": [["Si", 0.9984, 0.4974, 0.5808], ["Si", 0.1665, 0.8328, 0.5807], ["Si", 0.0089, 0.0008, 0.5824], ["Si", 0.1717, 0.3334, 0.5791], ["Si", 0.3303, 0.6622, 0.5813], ["Si", 0.3333, 0.1696, 0.5783], ["Si", 0.4998, 0.4985, 0.5784], ["Si", 0.6592, 0.8255, 0.583], ["Si", 0.4935, 0.9979, 0.5814], ["Si", 0.6727, 0.3341, 0.5812], ["Si", 0.835, 0.6717, 0.583], ["Si", 0.8342, 0.1622, 0.5847], ["C", 0.1639, 0.6648, 0.5682], ["C", 0.3315, 0.0007, 0.5676], ["C", 0.1676, 0.1676, 0.5659], ["C", 0.3348, 0.4997, 0.5662], ["C", 0.4976, 0.8343, 0.5683], ["C", 0.5057, 0.3334, 0.5672], ["C", 0.6666, 0.665, 0.5679], ["C", 0.8333, 0.9962, 0.571], ["C", 0.6666, 0.1633, 0.5697], ["C", 0.8343, 0.5023, 0.5683], ["C", 0.0014, 0.8319, 0.5679], ["C", 0.0002, 0.3301, 0.569], ["Si", 0.1654, 0.6661, 0.528], ["Si", 0.3326, 0.9997, 0.5275], ["Si", 0.1663, 0.1664, 0.5271], ["Si", 0.3337, 0.5003, 0.5271], ["Si", 0.4999, 0.8339, 0.5284], ["Si", 0.5019, 0.3337, 0.5273], ["Si", 0.6669, 0.6665, 0.528], ["Si", 0.8331, 0.9997, 0.5294], ["Si", 0.6668, 0.1653, 0.5286], ["Si", 0.8335, 0.5012, 0.5282], ["Si", 1.0, 0.8325, 0.5282], ["Si", 0.9998, 0.332, 0.5283], ["C", 0.1667, 0.5, 0.5146], ["C", 0.3333, 0.8333, 0.5146], ["C", 0.1667, 1.0, 0.5146], ["C", 0.3333, 0.3333, 0.5146], ["C", 0.5, 0.6667, 0.5146], ["C", 0.5, 0.1667, 0.5146], ["C", 0.6667, 0.5, 0.5146], ["C", 0.8333, 0.8333, 0.5146], ["C", 0.6667, 1.0, 0.5146], ["C", 0.8333, 0.3333, 0.5146], ["C", 0.0, 0.6667, 0.5146], ["C", 0.0, 0.1667, 0.5146], ["Si", 0.1667, 0.5, 0.4744], ["Si", 0.3333, 0.8333, 0.4744], ["Si", 0.1667, 1.0, 0.4744], ["Si", 0.3333, 0.3333, 0.4744], ["Si", 0.5, 0.6667, 0.4744], ["Si", 0.5, 0.1667, 0.4744], ["Si", 0.6667, 0.5, 0.4744], ["Si", 0.8333, 0.8333, 0.4744], ["Si", 0.6667, 1.0, 0.4744], ["Si", 0.8333, 0.3333, 0.4744], ["Si", 0.0, 0.6667, 0.4744], ["Si", 0.0, 0.1667, 0.4744], ["C", 0.1667, 0.6667, 0.4611], ["C", 0.3333, 0.0, 0.4611], ["C", 0.1667, 0.1667, 0.4611], ["C", 0.3333, 0.5, 0.4611], ["C", 0.5, 0.8333, 0.4611], ["C", 0.5, 0.3333, 0.4611], ["C", 0.6667, 0.6667, 0.4611], ["C", 0.8333, 0.0, 0.4611], ["C", 0.6667, 0.1667, 0.4611], ["C", 0.8333, 0.5, 0.4611], ["C", 0.0, 0.8333, 0.4611], ["C", 0.0, 0.3333, 0.4611], ["Si", 0.1667, 0.6667, 0.421], ["Si", 0.3333, 0.0, 0.421], ["Si", 0.1667, 0.1667, 0.421], ["Si", 0.3333, 0.5, 0.421], ["Si", 0.5, 0.8333, 0.421], ["Si", 0.5, 0.3333, 0.421], ["Si", 0.6667, 0.6667, 0.421], ["Si", 0.8333, 0.0, 0.421], ["Si", 0.6667, 0.1667, 0.421], ["Si", 0.8333, 0.5, 0.421], ["Si", 0.0, 0.8333, 0.421], ["Si", 0.0, 0.3333, 0.421], ["C", 1.0, 0.5, 0.4078], ["C", 0.1667, 0.8333, 0.4078], ["C", 0.0, 0.0, 0.4078], ["C", 0.1667, 0.3333, 0.4078], ["C", 0.3333, 0.6667, 0.4078], ["C", 0.3333, 0.1667, 0.4078], ["C", 0.5, 0.5, 0.4078], ["C", 0.6667, 0.8333, 0.4078], ["C", 0.5, 1.0, 0.4078], ["C", 0.6667, 0.3333, 0.4078], ["C", 0.8333, 0.6667, 0.4078], ["C", 0.8333, 0.1667, 0.4078], ["Si", 1.0, 0.5, 0.3676], ["Si", 0.1667, 0.8333, 0.3676], ["Si", 0.0, 0.0, 0.3676], ["Si", 0.1667, 0.3333, 0.3676], ["Si", 0.3333, 0.6667, 0.3676], ["Si", 0.3333, 0.1667, 0.3676], ["Si", 0.5, 0.5, 0.3676], ["Si", 0.6667, 0.8333, 0.3676], ["Si", 0.5, 1.0, 0.3676], ["Si", 0.6667, 0.3333, 0.3676], ["Si", 0.8333, 0.6667, 0.3676], ["Si", 0.8333, 0.1667, 0.3676], ["C", 0.1667, 0.6667, 0.3543], ["C", 0.3333, 0.0, 0.3543], ["C", 0.1667, 0.1667, 0.3543], ["C", 0.3333, 0.5, 0.3543], ["C", 0.5, 0.8333, 0.3543], ["C", 0.5, 0.3333, 0.3543], ["C", 0.6667, 0.6667, 0.3543], ["C", 0.8333, 0.0, 0.3543], ["C", 0.6667, 0.1667, 0.3543], ["C", 0.8333, 0.5, 0.3543], ["C", 0.0, 0.8333, 0.3543], ["C", 0.0, 0.3333, 0.3543], ["H", 0.1667, 0.6667, 0.3316], ["H", 0.3333, 0.0, 0.3316], ["H", 0.1667, 0.1667, 0.3316], ["H", 0.3333, 0.5, 0.3316], ["H", 0.5, 0.8333, 0.3316], ["H", 0.5, 0.3333, 0.3316], ["H", 0.6667, 0.6667, 0.3316], ["H", 0.8333, 0.0, 0.3316], ["H", 0.6667, 0.1667, 0.3316], ["H", 0.8333, 0.5, 0.3316], ["H", 0.0, 0.8333, 0.3316], ["H", 0.0, 0.3333, 0.3316], ["Si", 0.9962, 0.5017, 0.9996], ["Si", 0.1642, 0.8355, 0.0005], ["Si", 0.0016, 0.0055, 0.9996], ["Si", 0.1653, 0.3307, 0.0007], ["Si", 0.3345, 0.6682, 0.0069], ["Si", 0.3295, 0.1688, 0.0003], ["Si", 0.5055, 0.5006, 0.9994], ["Si", 0.6688, 0.8316, 0.9974], ["Si", 0.4991, 0.002, 0.9979], ["Si", 0.6642, 0.3299, 0.999], ["Si", 0.8342, 0.668, 0.0026], ["Si", 0.828, 0.1628, 0.999], ["C", 0.1657, 0.6675, 0.013], ["C", 0.331, 0.0006, 0.0121], ["C", 0.1662, 0.1683, 0.015], ["C", 0.3339, 0.4999, 0.0126], ["C", 0.5019, 0.8345, 0.0123], ["C", 0.4987, 0.332, 0.0131], ["C", 0.6677, 0.6679, 0.0135], ["C", 0.8317, 0.9982, 0.0129], ["C", 0.6648, 0.1659, 0.0136], ["C", 0.8315, 0.4987, 0.0137], ["C", 0.0007, 0.8366, 0.014], ["C", 0.9991, 0.3355, 0.0115], ["Si", 0.1659, 0.6667, 0.0541], ["Si", 0.3329, 0.0008, 0.0528], ["Si", 0.1661, 0.1664, 0.0539], ["Si", 0.3337, 0.4994, 0.0539], ["Si", 0.5016, 0.8345, 0.0535], ["Si", 0.5001, 0.3328, 0.053], ["Si", 0.6674, 0.6673, 0.0533], ["Si", 0.8328, 0.999, 0.0527], ["Si", 0.666, 0.1665, 0.0529], ["Si", 0.8322, 0.4984, 0.0535], ["Si", 0.0004, 0.8352, 0.0536], ["Si", 0.9988, 0.3333, 0.0527], ["C", 0.1667, 0.5, 0.0666], ["C", 0.3333, 0.8333, 0.0666], ["C", 0.1667, 1.0, 0.0666], ["C", 0.3333, 0.3333, 0.0666], ["C", 0.5, 0.6667, 0.0666], ["C", 0.5, 0.1667, 0.0666], ["C", 0.6667, 0.5, 0.0666], ["C", 0.8333, 0.8333, 0.0666], ["C", 0.6667, 1.0, 0.0666], ["C", 0.8333, 0.3333, 0.0666], ["C", 0.0, 0.6667, 0.0666], ["C", 0.0, 0.1667, 0.0666], ["Si", 0.1667, 0.5, 0.1068], ["Si", 0.3333, 0.8333, 0.1068], ["Si", 0.1667, 1.0, 0.1068], ["Si", 0.3333, 0.3333, 0.1068], ["Si", 0.5, 0.6667, 0.1068], ["Si", 0.5, 0.1667, 0.1068], ["Si", 0.6667, 0.5, 0.1068], ["Si", 0.8333, 0.8333, 0.1068], ["Si", 0.6667, 1.0, 0.1068], ["Si", 0.8333, 0.3333, 0.1068], ["Si", 0.0, 0.6667, 0.1068], ["Si", 0.0, 0.1667, 0.1068], ["C", 0.1667, 0.6667, 0.1202], ["C", 0.3333, 0.0, 0.1202], ["C", 0.1667, 0.1667, 0.1202], ["C", 0.3333, 0.5, 0.1202], ["C", 0.5, 0.8333, 0.1202], ["C", 0.5, 0.3333, 0.1202], ["C", 0.6667, 0.6667, 0.1202], ["C", 0.8333, 0.0, 0.1202], ["C", 0.6667, 0.1667, 0.1202], ["C", 0.8333, 0.5, 0.1202], ["C", 0.0, 0.8333, 0.1202], ["C", 0.0, 0.3333, 0.1202], ["Si", 0.1667, 0.6667, 0.1602], ["Si", 0.3333, 0.0, 0.1602], ["Si", 0.1667, 0.1667, 0.1602], ["Si", 0.3333, 0.5, 0.1602], ["Si", 0.5, 0.8333, 0.1602], ["Si", 0.5, 0.3333, 0.1602], ["Si", 0.6667, 0.6667, 0.1602], ["Si", 0.8333, 0.0, 0.1602], ["Si", 0.6667, 0.1667, 0.1602], ["Si", 0.8333, 0.5, 0.1602], ["Si", 0.0, 0.8333, 0.1602], ["Si", 0.0, 0.3333, 0.1602], ["C", 1.0, 0.5, 0.1734], ["C", 0.1667, 0.8333, 0.1734], ["C", 0.0, 0.0, 0.1734], ["C", 0.1667, 0.3333, 0.1734], ["C", 0.3333, 0.6667, 0.1734], ["C", 0.3333, 0.1667, 0.1734], ["C", 0.5, 0.5, 0.1734], ["C", 0.6667, 0.8333, 0.1734], ["C", 0.5, 1.0, 0.1734], ["C", 0.6667, 0.3333, 0.1734], ["C", 0.8333, 0.6667, 0.1734], ["C", 0.8333, 0.1667, 0.1734], ["Si", 1.0, 0.5, 0.2136], ["Si", 0.1667, 0.8333, 0.2136], ["Si", 0.0, 0.0, 0.2136], ["Si", 0.1667, 0.3333, 0.2136], ["Si", 0.3333, 0.6667, 0.2136], ["Si", 0.3333, 0.1667, 0.2136], ["Si", 0.5, 0.5, 0.2136], ["Si", 0.6667, 0.8333, 0.2136], ["Si", 0.5, 1.0, 0.2136], ["Si", 0.6667, 0.3333, 0.2136], ["Si", 0.8333, 0.6667, 0.2136], ["Si", 0.8333, 0.1667, 0.2136], ["C", 0.1667, 0.6667, 0.227], ["C", 0.3333, 0.0, 0.227], ["C", 0.1667, 0.1667, 0.227], ["C", 0.3333, 0.5, 0.227], ["C", 0.5, 0.8333, 0.227], ["C", 0.5, 0.3333, 0.227], ["C", 0.6667, 0.6667, 0.227], ["C", 0.8333, 0.0, 0.227], ["C", 0.6667, 0.1667, 0.227], ["C", 0.8333, 0.5, 0.227], ["C", 0.0, 0.8333, 0.227], ["C", 0.0, 0.3333, 0.227], ["H", 0.1667, 0.6667, 0.2497], ["H", 0.3333, 0.0, 0.2497], ["H", 0.1667, 0.1667, 0.2497], ["H", 0.3333, 0.5, 0.2497], ["H", 0.5, 0.8333, 0.2497], ["H", 0.5, 0.3333, 0.2497], ["H", 0.6667, 0.6667, 0.2497], ["H", 0.8333, 0.0, 0.2497], ["H", 0.6667, 0.1667, 0.2497], ["H", 0.8333, 0.5, 0.2497], ["H", 0.0, 0.8333, 0.2497], ["H", 0.0, 0.3333, 0.2497], ["P", 0.1491, 0.3179, 0.7464], ["P", 0.6707, 0.7623, 0.8378], ["O", 0.0575, 0.2441, 0.7205], ["N", 0.2, 0.0954, 0.7989], ["Mg", 0.8903, 0.2773, 0.6964], ["Mg", 0.9649, 0.7886, 0.7299], ["O", 0.1546, 0.4663, 0.7516], ["O", 0.4967, 0.9996, 0.9646], ["O", 0.6262, 0.7894, 0.616], ["O", 0.3363, 0.8182, 0.6569], ["P", 0.1629, 0.171, 0.9518], ["N", 0.834, 0.186, 0.6226], ["O", 0.8604, 0.6738, 0.9677], ["O", 0.0077, 0.218, 0.6649], ["O", 0.9724, 0.4715, 0.6157], ["O", 0.4404, 0.6829, 0.9073], ["O", 0.1862, 0.8439, 0.6166], ["O", 0.8488, 0.6321, 0.8757], ["O", 0.1761, 0.3161, 0.966], ["P", 0.8566, 0.1012, 0.6546], ["O", 0.2553, 0.1394, 0.699], ["O", 0.3216, 0.849, 0.8553], ["O", 0.2996, 0.9341, 0.7057], ["O", 0.3404, 0.3268, 0.6573], ["Mg", 0.9595, 0.6068, 0.8088], ["O", 0.9108, 0.3914, 0.729], ["O", 0.8401, 0.955, 0.6496], ["P", 0.6744, 0.5273, 0.7021], ["P", 0.7112, 0.5285, 0.8537], ["P", 0.5727, 0.2193, 0.878], ["P", 0.0244, 0.508, 0.7472], ["O", 0.63, 0.3912, 0.873], ["O", 0.5658, 0.2223, 0.9108], ["P", 0.3722, 0.8498, 0.7904], ["O", 0.5015, 0.9677, 0.8048], ["Mg", 0.6518, 0.1519, 0.9431], ["O", 0.4393, 0.1383, 0.8601], ["Mg", 0.311, 0.7777, 0.724], ["O", 0.6625, 0.3249, 0.9648], ["N", 0.9707, 0.6827, 0.9202], ["O", 0.7473, 0.0969, 0.6755], ["N", 0.8583, 0.8624, 0.9028], ["O", 0.6987, 0.6018, 0.9198], ["P", 0.8128, 0.1765, 0.8872], ["P", 0.2252, 0.9928, 0.6881], ["O", 0.3032, 0.2962, 0.8713], ["N", 0.1679, 0.1862, 0.919], ["O", 0.9169, 0.9971, 0.7966], ["O", 0.2185, 0.4325, 0.9007], ["Mg", 0.1885, 0.2791, 0.6861], ["O", 0.1349, 0.8073, 0.9651], ["O", 0.822, 0.81, 0.7571], ["O", 0.701, 0.3367, 0.6166], ["O", 0.4531, 0.7445, 0.7071], ["O", 0.3474, 0.2023, 0.613], ["Mg", 0.2408, 0.1444, 0.8441], ["Mg", 0.9626, 0.8683, 0.6437], ["O", 0.575, 0.5975, 0.7122], ["Mg", 0.5491, 0.6428, 0.9352], ["O", 0.117, 0.945, 0.7523], ["O", 0.8915, 0.0932, 0.8738], ["O", 0.3056, 0.174, 0.9652], ["Mg", 0.4645, 0.7582, 0.6408], ["P", 0.8483, 0.8312, 0.7878], ["O", 0.8506, 0.3743, 0.662], ["O", 0.6944, 0.7696, 0.8045], ["O", 0.3885, 0.7997, 0.7624], ["Mg", 0.4085, 0.2491, 0.7301], ["O", 0.2966, 0.704, 0.8112], ["P", 0.3387, 0.3308, 0.6266], ["O", 0.2962, 0.0255, 0.6555], ["Mg", 0.997, 0.5492, 0.8847], ["Mg", 0.831, 0.9961, 0.9417], ["O", 0.8336, 0.6907, 0.6171], ["P", 0.8388, 0.3431, 0.6315], ["P", 0.0748, 0.1367, 0.7992], ["O", 0.9304, 0.7686, 0.802], ["O", 0.1852, 0.6412, 0.9027], ["P", 0.2937, 0.5989, 0.8942], ["O", 0.3171, 0.6477, 0.6142], ["O", 0.1014, 0.6583, 0.7335], ["O", 0.5171, 0.5047, 0.9659], ["O", 0.0903, 0.2105, 0.8267], ["O", 0.9769, 0.5128, 0.777], ["O", 0.7075, 0.5609, 0.6709], ["N", 0.0203, 0.032, 0.9637], ["P", 0.9931, 0.6766, 0.9528], ["O", 0.2945, 0.3302, 0.7475], ["O", 0.4591, 0.9945, 0.6174], ["P", 0.2495, 0.7009, 0.843], ["O", 0.2059, 0.3342, 0.6139], ["O", 0.0835, 0.6193, 0.844], ["O", 0.6707, 0.8229, 0.963], ["O", 0.3074, 0.478, 0.6986], ["O", 0.3009, 0.6036, 0.8598], ["O", 0.051, 0.011, 0.6146], ["P", 0.2844, 0.3248, 0.9012], ["P", 0.4535, 0.6133, 0.6959], ["N", 0.6784, 0.1575, 0.8678], ["O", 0.8174, 0.1521, 0.9654], ["O", 0.9986, 0.5395, 0.9641], ["O", 0.8103, 0.6048, 0.7195], ["O", 0.7828, 0.4931, 0.8306], ["O", 0.0606, 0.2229, 0.7734], ["O", 0.582, 0.3679, 0.7094], ["O", 0.426, 0.4128, 0.9169], ["O", 0.2438, 0.886, 0.7908], ["O", 0.8334, 0.867, 0.8482], ["Mg", 0.5663, 0.3855, 0.9368], ["O", 0.0754, 0.0048, 0.8678], ["P", 0.2378, 0.0166, 0.7734], ["P", 0.8425, 0.7039, 0.9061], ["P", 0.9237, 0.9612, 0.8742], ["O", 0.3843, 0.1121, 0.7605], ["O", 0.5824, 0.8278, 0.8463], ["O", 0.4805, 0.472, 0.6145], ["P", 0.32, 0.9163, 0.6371], ["Mg", 0.5255, 0.9819, 0.8451], ["O", 0.0626, 0.8894, 0.6829], ["Mg", 0.6503, 0.6357, 0.6398], ["N", 0.6205, 0.6045, 0.8493], ["O", 0.9173, 0.3362, 0.891], ["O", 0.5046, 0.641, 0.6647], ["O", 0.7537, 0.0901, 0.9147]]}, "definitions": "The barrier for holes is the channel's valence edge less the insulator's, and that for electrons is the insulator's conduction edge less the channel's. By our own rule, the glass's valence edge passes over one filled level for every 20 anions, which in oxides usually puts it 0.2 to 0.7 eV under the highest, and with nitrogen can put it further. Its conduction edge passes over up to as many empty levels that are spread over fewer than ten atoms.", "run_times": ["r²SCAN and HSE06 on the channel's crystal (8 atoms): 8 s on 16 vCPUs (Intel Xeon).", "melt, quench and vibrations of the glass with PET-MAD, 6 runs (118 atoms): 2,331 to 2,691 s each on 4 vCPUs (AMD EPYC).", "r²SCAN relaxation of the glass in the DFT code, 5 runs (118 atoms): 237 to 1,331 s each on 16 vCPUs (Intel Xeon).", "levels of the glass in the DFT code, once with HSE06 and twice with dielectric-dependent PBE0, 5 runs (118 atoms): 442 to 679 s each on 16 vCPUs (Intel Xeon).", "r²SCAN relaxation of the glass in the DFT code, with no result: 1,671 s on 16 vCPUs (Intel Xeon).", "melt and quench of the insulator on the channel with PET-MAD, 10 runs (292 atoms): 684 to 2,014 s each on 16 vCPUs (AMD EPYC, Intel Xeon).", "r²SCAN relaxation of the stack in the DFT code, 10 runs (388 atoms): 291 to 726 s each on 16 vCPUs (AMD EPYC, Intel Xeon)."]}